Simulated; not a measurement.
{"formula": "C3H8ClNO4", "space_group": "P2_1/c", "property": "spin–orbit splittings at the band edges", "method": {"name": "r²SCAN with spin–orbit coupling", "program": "dft", "known_error": "In our tests on 11 semiconductors with no atom heavier than tellurium, r²SCAN's split-off energies were typically 5% under the measured ones (in Carrier and Wei, arXiv:cond-mat/0403409), while its gaps are usually too narrow, and its spin splittings have had only one test against measurement (Sakano et al., arXiv:1205.3005)."}, "notes": ["The bands, and so the gap, were made self-consistent with spin–orbit coupling, with no atom moved.", "The crystal has an inversion, which with time reversal keeps every level twofold, so no band's spins are split.", "Coordinates of k are in the reciprocal axes of the conventional cell.", "The remaining notes are on the crystal's structure and ground state.", "In a crystal of molecules, the gap in r²SCAN+rVV10 was typically 35 to 45% narrower than by G₀W₀ in our tests."], "structure": {"cell": {"a": 8.019, "b": 7.972, "c": 9.528, "beta": 100.31}, "sites": [["C", "4e", 0.0776, 0.227, 0.3168], ["C", "4e", 0.1158, 0.1602, 0.6996], ["C", "4e", 0.1473, 0.1558, 0.1947], ["H", "4e", 0.0532, 0.6992, 0.1784], ["H", "4e", 0.0115, 0.1108, 0.6228], ["H", "4e", 0.0678, 0.0786, 0.1169], ["H", "4e", 0.1622, 0.2335, 0.4187], ["H", "4e", 0.2245, 0.0778, 0.7244], ["H", "4e", 0.334, 0.5251, 0.7513], ["H", "4e", 0.3763, 0.1105, 0.1298], ["H", "4e", 0.3967, 0.1692, 0.2998], ["O", "4e", 0.2233, 0.6363, 0.495], ["O", "4e", 0.3228, 0.5828, 0.0183], ["O", "4e", 0.3541, 0.7434, 0.8154], ["O", "4e", 0.4816, 0.1906, 0.9597], ["N", "4e", 0.3249, 0.099, 0.2205], ["Cl", "4e", 0.3523, 0.7514, 0.4682]], "relaxed_in": "r²SCAN+rVV10", "starting_structure": "a measured one from the Crystallography Open Database"}, "values": {"r²SCAN_gap_without_the_coupling_eV": 6.99, "r²SCAN_gap_with_the_coupling_eV": 6.99, "valence_top_at": "near k = (0.42, 0.42, 0)", "conduction_bottom_at": "Γ", "valence_spin_splitting_meV": 0, "valence_spin_splitting_coefficient_α_eV_Å": 0, "conduction_spin_splitting_meV": 0, "conduction_spin_splitting_coefficient_α_eV_Å": 0}, "ground_state": {"method": "r²SCAN+rVV10", "program": "dft", "energy_above_hull_meV_per_atom": 662, "magnetic_order": "none"}, "notes_on_the_results": {"notes": ["Without the coupling, neither edge is a threefold level that lies clear of the other bands, so no split-off energy is given.", "The remaining notes are on the crystal's structure and ground state.", "Its volume ends 9% smaller than in the measured structure from which it began. The calculation leaves out thermal and zero-point expansion."]}, "run_times": {"this_property": ["r²SCAN single point, 2 runs (68 atoms): 18 s (3×3×3 k-mesh) and 24 s (60 k-points) on 16 vCPUs (Intel Xeon).", "r²SCAN single point with band energies, 3 runs (68 atoms, 3×3×3 k-mesh): from 13 s (bands at 21 k-points) to 68 s (bands at 69 k-points) on 16 vCPUs (Intel Xeon), summing to 1.8 min.", "r²SCAN+SOC single point with band energies (68 atoms, 3×3×3 k-mesh, with a search for the band edges over many further k-points): 26 s on 16 vCPUs (AMD EPYC).", "Together these used 47 vCPU-minutes."]}}